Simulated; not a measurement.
{"formula": "Au2GeBi", "space_group": "Pmmn", "property": "orbital make-up of the electronic states", "method": {"name": "r²SCAN, with Löwdin's projections of the states", "program": "our DFT code", "known_error": "In our tests on 61 crystals, our DFT code and VASP agreed within 0.05 eV on a centre and 1 point on a share nine times in ten, but another choice of orbitals often changes a share by 10 to 60% of itself, and typically moves a centre by 0.1 eV, or by 0.3 for an early metal's d and 0.7 for a metal's p."}, "notes": ["Our DFT code projects the states on free atoms' orbitals, made orthogonal by Löwdin's method, and our own script averages over energy, so counts and shares are approximate.", "A shell's centre is the mean energy of the middle 80% of its filled states, over all its element's atoms, and its marks are the means around their 10% and 90% points. Its count includes its share of the bonds, so a formally empty shell has one too.", "Energies are from the Fermi level, and states are counted down to −12 eV, or −17 for Ge 4s, Ge 4p, Bi 6s and Bi 6p. A shell may have gaps between its marks, so its centre is a mean and needn't be a level. Weight in a distant band can pull a mark far out, and the centre too.", "Densities of states are of both spins, and are converged to about 5%, except beside narrow peaks and in dips. Those at the Fermi level are averaged over about 0.1 eV, so beside a steep edge they take in its tail.", "The rest of the states lies in shells that aren't named, such as most elements' outer s, or in no orbital, as between the atoms. Most metals' empty p shells aren't projected on, so their neighbours' counts and shares take in part of that weight.", "These states are calculated without spin–orbit coupling, which would split Au 5d and Bi 6p."], "structure": {"origin_choice": 2, "cell": {"a": 4.225, "b": 5.582, "c": 7.643}, "sites": [["Au", "4e", 0.25, 0.5015, 0.211], ["Ge", "2a", 0.25, 0.25, 0.9134], ["Bi", "2b", 0.25, 0.75, 0.5791]], "relaxed_in": "r²SCAN", "starting_structure": "a calculated one from the Alexandria database"}, "values": {"filled_shells": {"Au 5d": {"electrons_per_atom": 9.6, "centre_eV": -5.01, "lower_mark_eV": -6.4, "upper_mark_eV": -3.4}, "Ge 4s": {"electrons_per_atom": 1.7, "centre_eV": -8.33, "lower_mark_eV": -10.4, "upper_mark_eV": -1.9}, "Ge 4p": {"electrons_per_atom": 2.8, "centre_eV": -3.62, "lower_mark_eV": -6.8, "upper_mark_eV": -0.5}, "Bi 6s": {"electrons_per_atom": 1.9, "centre_eV": -11.05, "lower_mark_eV": -12.5, "upper_mark_eV": -4.7}, "Bi 6p": {"electrons_per_atom": 3.2, "centre_eV": -3.23, "lower_mark_eV": -6.5, "upper_mark_eV": -0.6}}, "states_at_the_fermi_level_per_eV_per_atom": 0.36, "mean_states_per_eV_per_atom_in_ranges_from_the_fermi_level": {"−1.5 to 0 eV": 0.41, "−0.3 to 0 eV": 0.41, "0 to 0.3 eV": 0.36, "0 to 1.5 eV": 0.4}, "shares_at_the_fermi_level_percent": {"Bi 6p": 37, "Ge 4p": 33, "Au 5d": 14, "Ge 4s": 5, "Bi 6s": 1, "the rest": 11}, "states_at_the_fermi_level_per_eV_per_atom_of_its_element": {"Au 5d": 0.099, "Ge 4s": 0.065, "Ge 4p": 0.47, "Bi 6s": 0.02, "Bi 6p": 0.53}}, "ground_state": {"method": "r²SCAN", "program": "our DFT code", "energy_above_hull_meV_per_atom": 60, "magnetic_order": "none"}, "notes_on_the_results": {"notes": ["Within 1.5 eV of the Fermi level the density of states, per eV and atom and averaged over about 0.1 eV, is highest (0.48) at the lower end of that range. Within 1.5 eV of the Fermi level it is lowest (0.36) at +0.20 eV."]}, "run_times": {"this_property": ["Our DFT code, r²SCAN single point with density of states (8 atoms, 315 k-points, 1,728-point k-mesh for the density of states): 26 s on 16 vCPUs (AMD EPYC)."]}}